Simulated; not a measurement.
{"property": "core-level binding energies and their shifts (XPS)", "surface": "bare Ru(0001)", "species": "hexyne (3-hexyne), adsorbed whole. 2 of its C are each bonded to 3 Ru of the surface; 1 of its H is bonded to 1 Ru of the surface; 1 of its C is bonded to 1 Ru of the surface.", "structure_from": "r²SCAN+rVV10 in our DFT code relaxed it, after a search with a learned potential. It's the lowest structure found in which the adsorbate stays whole, and its reactions, which may lead lower, weren't searched for. In that functional it lies at -3.57 eV from the clean slab and the free adsorbate.", "series": ["Core levels after adsorption of hexyne on the close-packed faces of bare metals, changing the metal", "Core levels after adsorption of hexyne on the metals, nitrides and oxides that meet in selective deposition, changing the surface", "Core levels after adsorption of hexyne on Ru(0001), changing how the surface is ended"], "slab": "The slab was cut from the bulk crystal, with 4 atomic layers. The lowest 2 are held at the bulk's places. Here its cell has 64 Ru, 6 C and 10 H in all, on 1.01 nm², which makes 0.99 of the added species per nm².", "definition": "A binding energy is the energy that takes one electron out of that atom's core shell, with the other electrons relaxed and the nuclei held, as in the main line of an X-ray photoelectron spectrum (XPS). It counts from the Fermi level. For a shift from a gas, the clean face's work function is added. A shift is this line less the other, so that a positive one is a higher binding energy. Its initial-state part is the change in the depth of the shell's Kohn–Sham level without a hole, and its final-state part is the rest, which is negative where the hole is better screened. Satellites, multiplets and vibrations are left out.", "method": "Plane-wave PAW DFT in VASP 6.6.1, in r²SCAN, RPBE and PBEsol, all on that one structure, with a cutoff of 450 eV, real-space projectors, Gaussian smearing of 0.15 eV, a shifted 3×3 mesh, and the Coulomb kernel cut off across the vacuum. The PAW files are Ru, C and H. Each energy is the difference of two self-consistent total energies, with and without the hole (ΔSCF). The hole is spherical and has no spin, and the rest of the core is frozen. The runs have no spin. The electron goes to the Fermi level. Our own classical correction, for a charge and its mirror image with the calculated dipole, takes out the repulsion of the hole's periodic images. Charges are Bader's, from critic2, and count the hole's own. They're only a rough guide to a shift, since a hole makes its atom's basin swell, and the border between two atoms of one element moves easily. So a species' gain of Bader electrons overstates what the hole draws from the slab, most of all where its atom is bonded to the surface. A bond here is a distance within about 0.4 Å of the sum of two covalent radii.", "scale": "The calculation gives only differences, so each functional is made to match one measured line of each element, which no shift depends on: C 1s at 290.84 eV in CH4 gas (as given by Wang and Chong, 2025); Ru 3d5/2 at 280 eV from the Fermi level in ruthenium (as given by the X-Ray Data Booklet).", "known_errors": "Our lab check was on faces of metals, clean and with atoms or small molecules. r²SCAN missed 19 measured shifts of the substrate's own top atoms by 0.07 eV on average, or 20% of their mean size (RPBE by 0.06 eV and PBEsol by 0.06 eV), and by 0.1 at most, and had the right sign in 15 of the 15 of 0.2 eV or more. It missed 34 binding energies by 0.20 eV on average, or 0.05% (RPBE by 0.26 eV and PBEsol by 0.27 eV), and by 0.7 at most. In a change of those from one species or surface to another it missed by 0.29 eV, or 23% of the changes' mean size. That met our own marks. It had no case like this one, with such a species on this sort of substrate, so these values' errors may be larger. On the molecules by which we chose the PAW files, r²SCAN's shifts differed on average from those of all-electron PySCF, whose whole core relaxes, by 0.05 eV for C (1%; 10 molecules; 0.03 eV in the final-state part alone) and 0.34 eV for Ru (5%; 3 molecules; 0.07 eV in the final-state part alone). In tests on Al, Cu or Ru, a line moved by 0.02 eV on average and 0.07 at most with the holes twice as far apart, at the same coverage (6 holes, in PBEsol); by 0.01 eV on average and 0.02 at most with a finer k-mesh (6 holes, in PBEsol); by 0.04 eV on average and 0.14 at most with a cutoff of 600 eV and exact projectors (6 holes, in r²SCAN). At the top of a tall species the holes' distance moved one by 0.11 eV. No thicker slab of a metal was tested. No shift of a surface species from a free molecule was checked against measurements, and such a one also has the error of the face's vacuum level. The lines are for this coverage, and include the field of the species in the other cells. In three PBEsol tests outside metals, a quarter of the coverage moved a line by 0.14 to 0.37 eV, or 14 to 27% of the species' change to the vacuum level. A line also depends on its structure: bonds 0.02 Å shorter moved one molecule's Hf 4f by 0.22 eV.", "substrate": {"about": "Its own lines are of a hole in a supercell of 96 atoms of the bulk crystal, at the slab's calculated lattice. The scales' crystals have lattices of their own, so even a pure metal's line can differ a little from the one that sets its scale.", "binding_energy_eV": {"Ru 3d5/2": {"r²SCAN": 279.99, "RPBE": 280.0, "PBEsol": 279.99}}, "clean_face's_work_function_eV": {"r²SCAN": 5.05, "RPBE": 4.87, "PBEsol": 5.17}, "work_function_with_the_species_in_r²SCAN_eV": 4.11}, "lines": [{"line": "C 1s", "atom": "C1", "which_is": "C in hexyne, bonded to 2 C, and to 3 Ru of the surface", "atoms_like_it_with_itself": 2, "bond_lengths_ang": {"C": [1.42, 1.52], "surface Ru": [2.17, 2.22, 2.25]}, "height_over_the_clean_face's_outermost_heavy_atom_ang": 1.6, "binding_energy_eV": {"r²SCAN": 284.01, "RPBE": 284.06, "PBEsol": 284.26}, "shifts": [{"from": "free hexyne's C bonded to 2 C", "eV": {"r²SCAN": -0.75, "RPBE": -0.77, "PBEsol": -0.5}, "initial-state_part_in_r²SCAN_eV": 2.89, "final-state_part_in_r²SCAN_eV": -3.64}], "in_r²SCAN": {"bader_charge_without_and_with_the_hole_e": [-0.35, -1.12], "species'_gain_of_bader_electrons_with_the_hole": 1.0, "range_of_the_like_atoms'_initial-state_shifts_from_this_one_eV": [0.0, 0.09], "correction_for_the_hole's_images_already_included_eV": 0.0}}, {"line": "C 1s", "atom": "C2", "which_is": "C in hexyne, bonded to 2 H and 2 C, and to Ru of the surface", "atoms_like_it_with_itself": 1, "bond_lengths_ang": {"H": [1.1, 1.13], "C": [1.51, 1.52], "surface Ru": [2.57]}, "height_over_the_clean_face's_outermost_heavy_atom_ang": 2.5, "binding_energy_eV": {"r²SCAN": 284.84, "RPBE": 284.83, "PBEsol": 284.83}, "shifts": [{"from": "free hexyne's C bonded to 2 H and 2 C", "eV": {"r²SCAN": -1.39, "RPBE": -1.5, "PBEsol": -1.28}, "initial-state_part_in_r²SCAN_eV": 1.52, "final-state_part_in_r²SCAN_eV": -2.91}], "in_r²SCAN": {"bader_charge_without_and_with_the_hole_e": [0.05, -1.07], "species'_gain_of_bader_electrons_with_the_hole": 0.63, "correction_for_the_hole's_images_already_included_eV": -0.03}}, {"line": "C 1s", "atom": "C3", "which_is": "C in hexyne, bonded to 2 H and 2 C", "atoms_like_it_with_itself": 1, "bond_lengths_ang": {"H": [1.09, 1.1], "C": [1.52, 1.53]}, "height_over_the_clean_face's_outermost_heavy_atom_ang": 3.0, "binding_energy_eV": {"r²SCAN": 284.64, "RPBE": 284.65, "PBEsol": 284.63}, "shifts": [{"from": "free hexyne's C bonded to 2 H and 2 C", "eV": {"r²SCAN": -1.6, "RPBE": -1.67, "PBEsol": -1.48}, "initial-state_part_in_r²SCAN_eV": 0.84, "final-state_part_in_r²SCAN_eV": -2.44}], "in_r²SCAN": {"bader_charge_without_and_with_the_hole_e": [0.08, -1.04], "species'_gain_of_bader_electrons_with_the_hole": 0.61, "correction_for_the_hole's_images_already_included_eV": -0.06}}, {"line": "C 1s", "atom": "C4", "which_is": "C in hexyne, bonded to 3 H and C", "atoms_like_it_with_itself": 2, "bond_lengths_ang": {"H": [1.09, 1.09, 1.09], "C": [1.53]}, "height_over_the_clean_face's_outermost_heavy_atom_ang": 3.4, "binding_energy_eV": {"r²SCAN": 284.41, "RPBE": 284.43, "PBEsol": 284.34}, "shifts": [{"from": "free hexyne's C bonded to 3 H and C", "eV": {"r²SCAN": -1.12, "RPBE": -1.24, "PBEsol": -1.1}, "initial-state_part_in_r²SCAN_eV": 0.95, "final-state_part_in_r²SCAN_eV": -2.07}], "in_r²SCAN": {"bader_charge_without_and_with_the_hole_e": [-0.04, -1.12], "species'_gain_of_bader_electrons_with_the_hole": 0.49, "range_of_the_like_atoms'_initial-state_shifts_from_this_one_eV": [0.0, 0.26], "correction_for_the_hole's_images_already_included_eV": -0.1}}, {"line": "Ru 3d5/2", "atom": "Ru5", "which_is": "surface Ru bonded to H and 9 Ru, and to 2 C of the species", "atoms_like_it_with_itself": 1, "bond_lengths_ang": {"H": [2.07], "Ru": "2.61 to 2.81", "species C": [2.22, 2.57]}, "height_over_the_clean_face's_outermost_heavy_atom_ang": 0.1, "binding_energy_eV": {"r²SCAN": 279.81, "RPBE": 279.81, "PBEsol": 279.84}, "shifts": [{"from": "the substrate's own line", "eV": {"r²SCAN": -0.18, "RPBE": -0.18, "PBEsol": -0.16}, "initial-state_part_in_r²SCAN_eV": -0.1, "final-state_part_in_r²SCAN_eV": -0.08}], "in_r²SCAN": {"bader_charge_without_and_with_the_hole_e": [0.11, -0.17], "correction_for_the_hole's_images_already_included_eV": 0.0}}, {"line": "Ru 3d5/2", "atom": "Ru6", "which_is": "surface Ru bonded to 9 Ru, and to 2 C of the species", "atoms_like_it_with_itself": 2, "bond_lengths_ang": {"Ru": "2.59 to 2.88", "species C": [2.1, 2.25]}, "height_over_the_clean_face's_outermost_heavy_atom_ang": 0.1, "binding_energy_eV": {"r²SCAN": 279.83, "RPBE": 279.84, "PBEsol": 279.84}, "shifts": [{"from": "the substrate's own line", "eV": {"r²SCAN": -0.16, "RPBE": -0.16, "PBEsol": -0.15}, "initial-state_part_in_r²SCAN_eV": -0.14, "final-state_part_in_r²SCAN_eV": -0.02}], "in_r²SCAN": {"bader_charge_without_and_with_the_hole_e": [0.13, -0.18], "correction_for_the_hole's_images_already_included_eV": 0.0}}, {"line": "Ru 3d5/2", "atom": "Ru7", "which_is": "surface Ru bonded to 9 Ru, and to C of the species", "atoms_like_it_with_itself": 1, "bond_lengths_ang": {"Ru": "2.59 to 2.75", "species C": [2.17]}, "height_over_the_clean_face's_outermost_heavy_atom_ang": 0.0, "binding_energy_eV": {"r²SCAN": 279.76, "RPBE": 279.77, "PBEsol": 279.78}, "shifts": [{"from": "the substrate's own line", "eV": {"r²SCAN": -0.23, "RPBE": -0.23, "PBEsol": -0.21}, "initial-state_part_in_r²SCAN_eV": -0.16, "final-state_part_in_r²SCAN_eV": -0.07}], "in_r²SCAN": {"bader_charge_without_and_with_the_hole_e": [0.1, -0.2], "correction_for_the_hole's_images_already_included_eV": 0.0}}], "agreement_of_the_functionals": {"shifts_whose_sign_they_agree_on": 7, "shifts_whose_sign_they_disagree_on": 0, "their_mean_span": "0.13 eV, or 16% of the shifts' mean size"}, "clean_face's_top_atoms'_binding_energies_in_r²SCAN_eV": ["Ru bonded to 9 Ru, 0.0 Å deep: 279.65", "Ru bonded to 12 Ru, 2.0 Å deep: 280.16"], "structure": {"about": "In Å, with z along the outward normal. The atoms with lines are numbered, and the rest of the species and the slab's nearest atoms follow.", "cell_ang": [[10.788, 0.0, 0.0], [-5.394, 9.343, 0.0], [0.0, 0.0, 21.0]], "atoms": ["C1 0.00 0.00 0.00", "C2 -2.12 -1.26 0.94", "C3 0.57 0.33 1.37", "C4 1.72 -0.58 1.77", "Ru5 -2.72 -1.57 -1.53", "Ru6 0.08 -1.63 -1.55", "Ru7 1.30 0.74 -1.56", "C -1.20 -0.74 -0.14", "C -1.55 -2.40 1.78", "H 1.45 -1.63 1.68", "H 2.03 -0.38 2.80", "H 2.59 -0.41 1.12", "H 0.91 1.37 1.37", "H -0.24 0.27 2.11", "H -2.44 -0.41 1.55", "H -3.09 -1.63 0.50", "H -1.21 -3.22 1.13", "H -2.31 -2.79 2.46", "H -0.69 -2.07 2.37", "Ru -1.35 0.87 -1.53", "Ru 1.35 -0.78 -3.66", "Ru 0.01 1.54 -3.66", "Ru 1.35 -3.89 -1.61", "Ru 0.01 -3.13 -3.67", "Ru -4.03 -0.79 -3.65", "Ru -2.69 -3.11 -3.65", "Ru 2.72 -1.58 -1.61", "Ru 2.71 1.55 -3.68", "Ru -5.39 -1.57 -1.62", "Ru -1.34 -0.79 -3.69", "Ru -4.05 -3.90 -1.62", "Ru 0.00 3.14 -1.62", "Ru 2.69 3.10 -1.62", "Ru -4.08 0.79 -1.62", "Ru -1.35 -3.95 -1.62", "Ru 4.04 0.77 -1.62"]}, "run_times": ["the ground state of a slab in VASP, in PBEsol and then RPBE and then r²SCAN (80 atoms): 2,006 s on 16 vCPUs (AMD EPYC).", "a core hole of a slab in VASP, in PBEsol and then RPBE and then r²SCAN, 7 runs (80 atoms): 1,102 to 2,556 s each on 16 vCPUs (AMD EPYC)."]}